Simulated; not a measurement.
{"material": "amorphous Sr₀.₇Sc₀.₃O₁.₁₅ on GaN", "family": "amorphous insulators on GaN and silicon carbide", "design": {"channel": "GaN", "host": "Sr", "guest": "Sc", "share": 0.3, "nitrogen": 0}, "what": "one periodic stack of amorphous Sr₀.₇Sc₀.₃O₁.₁₅ and GaN(0001), with two interfaces", "formula": "Ga120Sc16Sr37H18N120O70", "method": "Quenched from the melt with the learned potential PET-MAD, and partly relaxed in r²SCAN with the channel's inner planes held. The barriers use this stack's line-up, HSE06 edges for the channel, and dielectric-dependent PBE0 edges for the vibrating glass. The channel is two mirrored halves, whose backs are capped with hydrogen and face each other across a gap.", "check_against_measurements": {"summary": "Barriers for holes were compared with 18 photoemission values from three groups, mostly of simple oxides on GaN. A change of insulator within one group's values was 0.63 eV off, against 1.03 eV for predicting no change, but among the metal oxides alone it was hardly better than predicting no change. Barriers for electrons failed the same check (1.6 eV off, no better than no change), and oxynitrides, the interface's own dipole and the other properties are unchecked.", "properties": {"barrier for holes": {"bar": "missed, with an error in a change of 0.63 eV, where 0.5 was allowed and predicting no change gives 1.03", "least_change_taken_as_resolved": "0.65 eV"}}, "failed": {"barrier for electrons": "an error in a change of 1.63 eV, against a bar of 0.50 and 1.60 for predicting no change"}}, "known_limit": "Against 12 measured cases on GaN and SiC, ten of this method's conduction edges were within about 0.8 eV, as often high as low. MgO's was about 3 eV too low, and that of an oxide of Al and Ti 1.5 eV too high. So a change in the barrier for electrons between insulators was no better than predicting none.", "caveats": ["By our own rule, a cell is partly crystallised if its cations' strongest Bragg peak is over half a perfect crystal's. Glassy ones have 0.15 to 0.4 of it, and some lie between.", "The hybrid's gaps of these glasses can miss those of real films by about 2 eV either way. Silica's is 9.9 eV against a measured 8.9 (Afanas'ev and Stesmans, 2000), and MgO's barriers on GaN are 2.3 eV for holes and 0.1 for electrons, against a measured 1.2 and 2.8 (Supardan and colleagues, 2019)."], "quench_ps": 13.8, "partly_crystallised": false, "strongest_bragg_peak_of_the_cations": 0.433, "barriers_ev": {"electrons": 1.972, "holes": -0.322}, "r2scan_gap_at_one_k_point_ev": 1.153, "largest_force_left_ev_angstrom": 0.573, "structure_from_learned_potential": {"lattice_angstrom": [[9.567, 5.524, 0.0], [-9.567, 5.524, 0.0], [0.0, 0.0, 50.793]], "sites_fractional": [["Ga", 0.0109, 0.5058, 0.554], ["Ga", 0.1623, 0.8467, 0.5531], ["Ga", 0.9972, 0.9996, 0.5536], ["Ga", 0.1729, 0.3365, 0.5541], ["Ga", 0.3381, 0.6748, 0.5564], ["Ga", 0.3399, 0.168, 0.5434], ["Ga", 0.4982, 0.4962, 0.5554], ["Ga", 0.6657, 0.8325, 0.5456], ["Ga", 0.5045, 0.0062, 0.5555], ["Ga", 0.6847, 0.3358, 0.5554], ["Ga", 0.8359, 0.6672, 0.5547], ["Ga", 0.8315, 0.1676, 0.5413], ["N", 0.174, 0.6802, 0.5414], ["N", 0.338, 0.9998, 0.539], ["N", 0.1683, 0.166, 0.54], ["N", 0.336, 0.5049, 0.5414], ["N", 0.5023, 0.8399, 0.5403], ["N", 0.5116, 0.3362, 0.5408], ["N", 0.6654, 0.6638, 0.541], ["N", 0.8328, 0.9996, 0.5376], ["N", 0.6639, 0.1662, 0.5384], ["N", 0.8419, 0.5052, 0.5405], ["N", 0.9933, 0.8346, 0.5392], ["N", 0.0044, 0.3327, 0.5394], ["Ga", 0.1683, 0.669, 0.5026], ["Ga", 0.3332, 0.9967, 0.5005], ["Ga", 0.1644, 0.1666, 0.5008], ["Ga", 0.3343, 0.5018, 0.5026], ["Ga", 0.4975, 0.8337, 0.5013], ["Ga", 0.5047, 0.3369, 0.5012], ["Ga", 0.667, 0.664, 0.5013], ["Ga", 0.8344, 0.9984, 0.4989], ["Ga", 0.6621, 0.1665, 0.5001], ["Ga", 0.8352, 0.5011, 0.5022], ["Ga", 0.999, 0.8325, 0.5014], ["Ga", 0.0043, 0.3375, 0.5004], ["N", 0.0, 0.5, 0.4887], ["N", 0.1667, 0.8333, 0.4887], ["N", 0.0, 0.0, 0.4887], ["N", 0.1667, 0.3333, 0.4887], ["N", 0.3333, 0.6667, 0.4887], ["N", 0.3333, 0.1667, 0.4887], ["N", 0.5, 0.5, 0.4887], ["N", 0.6667, 0.8333, 0.4887], ["N", 0.5, 0.0, 0.4887], ["N", 0.6667, 0.3333, 0.4887], ["N", 0.8333, 0.6667, 0.4887], ["N", 0.8333, 0.1667, 0.4887], ["Ga", 0.0, 0.5, 0.4501], ["Ga", 0.1667, 0.8333, 0.4501], ["Ga", 0.0, 0.0, 0.4501], ["Ga", 0.1667, 0.3333, 0.4501], ["Ga", 0.3333, 0.6667, 0.4501], ["Ga", 0.3333, 0.1667, 0.4501], ["Ga", 0.5, 0.5, 0.4501], ["Ga", 0.6667, 0.8333, 0.4501], ["Ga", 0.5, 0.0, 0.4501], ["Ga", 0.6667, 0.3333, 0.4501], ["Ga", 0.8333, 0.6667, 0.4501], ["Ga", 0.8333, 0.1667, 0.4501], ["N", 0.1667, 0.6667, 0.4375], ["N", 0.3333, 1.0, 0.4375], ["N", 0.1667, 0.1667, 0.4375], ["N", 0.3333, 0.5, 0.4375], ["N", 0.5, 0.8333, 0.4375], ["N", 0.5, 0.3333, 0.4375], ["N", 0.6667, 0.6667, 0.4375], ["N", 0.8333, 1.0, 0.4375], ["N", 0.6667, 0.1667, 0.4375], ["N", 0.8333, 0.5, 0.4375], ["N", 0.0, 0.8333, 0.4375], ["N", 1.0, 0.3333, 0.4375], ["Ga", 0.1667, 0.6667, 0.399], ["Ga", 0.3333, 1.0, 0.399], ["Ga", 0.1667, 0.1667, 0.399], ["Ga", 0.3333, 0.5, 0.399], ["Ga", 0.5, 0.8333, 0.399], ["Ga", 0.5, 0.3333, 0.399], ["Ga", 0.6667, 0.6667, 0.399], ["Ga", 0.8333, 1.0, 0.399], ["Ga", 0.6667, 0.1667, 0.399], ["Ga", 0.8333, 0.5, 0.399], ["Ga", 0.0, 0.8333, 0.399], ["Ga", 1.0, 0.3333, 0.399], ["N", 0.0, 0.5, 0.3864], ["N", 0.1667, 0.8333, 0.3864], ["N", 0.0, 0.0, 0.3864], ["N", 0.1667, 0.3333, 0.3864], ["N", 0.3333, 0.6667, 0.3864], ["N", 0.3333, 0.1667, 0.3864], ["N", 0.5, 0.5, 0.3864], ["N", 0.6667, 0.8333, 0.3864], ["N", 0.5, 0.0, 0.3864], ["N", 0.6667, 0.3333, 0.3864], ["N", 0.8333, 0.6667, 0.3864], ["N", 0.8333, 0.1667, 0.3864], ["Ga", 0.0, 0.5, 0.3479], ["Ga", 0.1667, 0.8333, 0.3479], ["Ga", 0.0, 0.0, 0.3479], ["Ga", 0.1667, 0.3333, 0.3479], ["Ga", 0.3333, 0.6667, 0.3479], ["Ga", 0.3333, 0.1667, 0.3479], ["Ga", 0.5, 0.5, 0.3479], ["Ga", 0.6667, 0.8333, 0.3479], ["Ga", 0.5, 0.0, 0.3479], ["Ga", 0.6667, 0.3333, 0.3479], ["Ga", 0.8333, 0.6667, 0.3479], ["Ga", 0.8333, 0.1667, 0.3479], ["N", 0.1667, 0.6667, 0.3353], ["N", 0.3333, 1.0, 0.3353], ["N", 0.1667, 0.1667, 0.3353], ["N", 0.3333, 0.5, 0.3353], ["N", 0.5, 0.8333, 0.3353], ["N", 0.5, 0.3333, 0.3353], ["N", 0.6667, 0.6667, 0.3353], ["N", 0.8333, 1.0, 0.3353], ["N", 0.6667, 0.1667, 0.3353], ["N", 0.8333, 0.5, 0.3353], ["N", 0.0, 0.8333, 0.3353], ["N", 1.0, 0.3333, 0.3353], ["H", 0.3333, 1.0, 0.3152], ["H", 0.1667, 0.1667, 0.3152], ["H", 0.3333, 0.5, 0.3152], ["H", 0.5, 0.8333, 0.3152], ["H", 0.6667, 0.6667, 0.3152], ["H", 0.6667, 0.1667, 0.3152], ["H", 0.8333, 0.5, 0.3152], ["H", 0.0, 0.8333, 0.3152], ["H", 1.0, 0.3333, 0.3152], ["Ga", 0.0023, 0.4977, 0.0004], ["Ga", 0.1653, 0.8344, 0.9993], ["Ga", 0.9907, 0.9936, 0.9977], ["Ga", 0.1665, 0.3295, 0.9988], ["Ga", 0.3309, 0.6667, 0.9981], ["Ga", 0.3317, 0.1638, 0.0078], ["Ga", 0.4956, 0.5043, 0.9969], ["Ga", 0.6618, 0.83, 0.9973], ["Ga", 0.5126, 0.0064, 0.9987], ["Ga", 0.669, 0.3362, 0.0071], ["Ga", 0.8322, 0.6673, 0.9964], ["Ga", 0.8368, 0.1689, 0.01], ["N", 0.1663, 0.6683, 0.0125], ["N", 0.339, 0.9996, 0.0121], ["N", 0.1623, 0.1593, 0.0129], ["N", 0.3301, 0.4982, 0.0121], ["N", 0.4996, 0.8347, 0.0119], ["N", 0.4996, 0.3355, 0.0116], ["N", 0.6663, 0.6655, 0.011], ["N", 0.8276, 0.9966, 0.0128], ["N", 0.6697, 0.1712, 0.0152], ["N", 0.835, 0.5026, 0.0125], ["N", 0.9968, 0.8318, 0.0119], ["N", 0.0042, 0.3346, 0.0142], ["Ga", 0.1682, 0.6676, 0.0507], ["Ga", 0.3335, 0.9968, 0.0516], ["Ga", 0.1632, 0.1655, 0.0517], ["Ga", 0.3333, 0.5007, 0.0503], ["Ga", 0.5, 0.8323, 0.0503], ["Ga", 0.5, 0.3362, 0.0524], ["Ga", 0.6673, 0.6668, 0.0498], ["Ga", 0.8322, 0.9955, 0.0518], ["Ga", 0.6647, 0.1653, 0.0536], ["Ga", 0.8365, 0.5038, 0.0516], ["Ga", 0.9994, 0.8327, 0.0503], ["Ga", 0.0036, 0.3367, 0.0526], ["N", 0.0, 0.5, 0.0637], ["N", 0.1667, 0.8333, 0.0637], ["N", 0.0, 0.0, 0.0637], ["N", 0.1667, 0.3333, 0.0637], ["N", 0.3333, 0.6667, 0.0637], ["N", 0.3333, 0.1667, 0.0637], ["N", 0.5, 0.5, 0.0637], ["N", 0.6667, 0.8333, 0.0637], ["N", 0.5, 0.0, 0.0637], ["N", 0.6667, 0.3333, 0.0637], ["N", 0.8333, 0.6667, 0.0637], ["N", 0.8333, 0.1667, 0.0637], ["Ga", 0.0, 0.5, 0.1023], ["Ga", 0.1667, 0.8333, 0.1023], ["Ga", 0.0, 0.0, 0.1023], ["Ga", 0.1667, 0.3333, 0.1023], ["Ga", 0.3333, 0.6667, 0.1023], ["Ga", 0.3333, 0.1667, 0.1023], ["Ga", 0.5, 0.5, 0.1023], ["Ga", 0.6667, 0.8333, 0.1023], ["Ga", 0.5, 0.0, 0.1023], ["Ga", 0.6667, 0.3333, 0.1023], ["Ga", 0.8333, 0.6667, 0.1023], ["Ga", 0.8333, 0.1667, 0.1023], ["N", 0.1667, 0.6667, 0.1149], ["N", 0.3333, 1.0, 0.1149], ["N", 0.1667, 0.1667, 0.1149], ["N", 0.3333, 0.5, 0.1149], ["N", 0.5, 0.8333, 0.1149], ["N", 0.5, 0.3333, 0.1149], ["N", 0.6667, 0.6667, 0.1149], ["N", 0.8333, 1.0, 0.1149], ["N", 0.6667, 0.1667, 0.1149], ["N", 0.8333, 0.5, 0.1149], ["N", 0.0, 0.8333, 0.1149], ["N", 1.0, 0.3333, 0.1149], ["Ga", 0.1667, 0.6667, 0.1534], ["Ga", 0.3333, 1.0, 0.1534], ["Ga", 0.1667, 0.1667, 0.1534], ["Ga", 0.3333, 0.5, 0.1534], ["Ga", 0.5, 0.8333, 0.1534], ["Ga", 0.5, 0.3333, 0.1534], ["Ga", 0.6667, 0.6667, 0.1534], ["Ga", 0.8333, 1.0, 0.1534], ["Ga", 0.6667, 0.1667, 0.1534], ["Ga", 0.8333, 0.5, 0.1534], ["Ga", 0.0, 0.8333, 0.1534], ["Ga", 1.0, 0.3333, 0.1534], ["N", 0.0, 0.5, 0.166], ["N", 0.1667, 0.8333, 0.166], ["N", 0.0, 0.0, 0.166], ["N", 0.1667, 0.3333, 0.166], ["N", 0.3333, 0.6667, 0.166], ["N", 0.3333, 0.1667, 0.166], ["N", 0.5, 0.5, 0.166], ["N", 0.6667, 0.8333, 0.166], ["N", 0.5, 0.0, 0.166], ["N", 0.6667, 0.3333, 0.166], ["N", 0.8333, 0.6667, 0.166], ["N", 0.8333, 0.1667, 0.166], ["Ga", 0.0, 0.5, 0.2045], ["Ga", 0.1667, 0.8333, 0.2045], ["Ga", 0.0, 0.0, 0.2045], ["Ga", 0.1667, 0.3333, 0.2045], ["Ga", 0.3333, 0.6667, 0.2045], ["Ga", 0.3333, 0.1667, 0.2045], ["Ga", 0.5, 0.5, 0.2045], ["Ga", 0.6667, 0.8333, 0.2045], ["Ga", 0.5, 0.0, 0.2045], ["Ga", 0.6667, 0.3333, 0.2045], ["Ga", 0.8333, 0.6667, 0.2045], ["Ga", 0.8333, 0.1667, 0.2045], ["N", 0.1667, 0.6667, 0.2171], ["N", 0.3333, 1.0, 0.2171], ["N", 0.1667, 0.1667, 0.2171], ["N", 0.3333, 0.5, 0.2171], ["N", 0.5, 0.8333, 0.2171], ["N", 0.5, 0.3333, 0.2171], ["N", 0.6667, 0.6667, 0.2171], ["N", 0.8333, 1.0, 0.2171], ["N", 0.6667, 0.1667, 0.2171], ["N", 0.8333, 0.5, 0.2171], ["N", 0.0, 0.8333, 0.2171], ["N", 1.0, 0.3333, 0.2171], ["H", 0.3333, 1.0, 0.2372], ["H", 0.1667, 0.1667, 0.2372], ["H", 0.3333, 0.5, 0.2372], ["H", 0.5, 0.8333, 0.2372], ["H", 0.6667, 0.6667, 0.2372], ["H", 0.6667, 0.1667, 0.2372], ["H", 0.8333, 0.5, 0.2372], ["H", 0.0, 0.8333, 0.2372], ["H", 1.0, 0.3333, 0.2372], ["O", 0.4172, 0.2682, 0.8594], ["O", 0.8431, 0.6477, 0.9608], ["O", 0.4932, 0.4634, 0.5905], ["O", 0.9459, 0.5529, 0.6881], ["Sr", 0.5352, 0.4063, 0.9235], ["O", 0.5771, 0.8953, 0.8003], ["Sr", 0.9972, 0.8992, 0.852], ["Sc", 0.962, 0.8713, 0.6119], ["O", 0.1852, 0.6506, 0.793], ["O", 0.968, 0.7316, 0.7343], ["O", 0.1948, 0.3248, 0.815], ["O", 0.8542, 0.2449, 0.6424], ["O", 0.3461, 0.0733, 0.9087], ["O", 0.0448, 0.0074, 0.9019], ["Sr", 0.9171, 0.5294, 0.6164], ["O", 0.2868, 0.3212, 0.9077], ["Sr", 0.6205, 0.2102, 0.6258], ["Sr", 0.8748, 0.0471, 0.6628], ["O", 0.3529, 0.7951, 0.655], ["O", 0.6643, 0.0523, 0.7394], ["O", 0.5998, 0.6381, 0.91], ["O", 0.6864, 0.457, 0.6396], ["O", 0.6741, 0.5973, 0.7071], ["Sc", 0.5889, 0.7968, 0.8817], ["Sr", 0.6629, 0.1015, 0.8261], ["O", 0.877, 0.2237, 0.8], ["O", 0.5131, 0.9301, 0.8638], ["Sr", 0.54, 0.1528, 0.8807], ["Sc", 0.6328, 0.5716, 0.6189], ["Sr", 0.2717, 0.4893, 0.782], ["Sr", 0.802, 0.089, 0.9463], ["O", 0.0952, 0.5278, 0.6449], ["O", 0.7747, 0.7854, 0.6316], ["Sr", 0.4393, 0.2308, 0.7393], ["O", 0.1703, 0.3084, 0.5894], ["O", 0.4831, 0.5028, 0.9614], ["Sr", 0.4677, 0.9474, 0.6962], ["O", 0.9584, 0.2608, 0.9117], ["O", 0.3838, 0.7122, 0.5911], ["Sc", 0.9859, 0.3993, 0.6747], ["Sr", 0.2456, 0.7724, 0.8829], ["O", 0.1372, 0.2833, 0.965], ["O", 0.5424, 0.1856, 0.7953], ["O", 0.1665, 0.4773, 0.6964], ["O", 0.336, 0.6721, 0.9624], ["O", 0.7485, 0.9631, 0.9058], ["O", 0.7287, 0.7613, 0.7654], ["O", 0.9543, 0.9811, 0.963], ["Sc", 0.9259, 0.1105, 0.8869], ["O", 0.2006, 0.8691, 0.6918], ["O", 0.6564, 0.8313, 0.9613], ["O", 0.8606, 0.5614, 0.8252], ["O", 0.1527, 0.9185, 0.586], ["Sr", 0.4227, 0.6119, 0.6994], ["O", 0.6639, 0.4478, 0.7537], ["Sc", 0.0179, 0.6514, 0.9484], ["Sr", 0.7815, 0.3802, 0.7861], ["Sr", 0.9331, 0.2336, 0.6001], ["Sr", 0.6566, 0.5333, 0.8612], ["O", 0.0045, 0.4845, 0.965], ["O", 0.5044, 0.0349, 0.5905], ["Sr", 0.6691, 0.7504, 0.8152], ["Sr", 0.7741, 0.8637, 0.7197], ["Sr", 0.1297, 0.6317, 0.7305], ["O", 0.377, 0.4374, 0.741], ["O", 0.6411, 0.8789, 0.681], ["Sr", 0.2981, 0.8585, 0.612], ["Sr", 0.8376, 0.813, 0.9253], ["Sr", 0.1306, 0.2565, 0.7178], ["O", 0.752, 0.3255, 0.5874], ["O", 0.9367, 0.9839, 0.8111], ["O", 0.1671, 0.8434, 0.9632], ["O", 0.6949, 0.3916, 0.8918], ["O", 0.908, 0.2155, 0.6977], ["O", 0.4205, 0.7432, 0.9106], ["O", 0.2558, 0.9866, 0.7499], ["O", 0.0647, 0.7835, 0.64], ["O", 0.0764, 0.0506, 0.6363], ["Sc", 0.5769, 0.5612, 0.7589], ["O", 0.0976, 0.1577, 0.8595], ["Sc", 0.2481, 0.1631, 0.8853], ["Sr", 0.1646, 0.4471, 0.9339], ["O", 0.4818, 0.5562, 0.6449], ["Sc", 0.0659, 0.6302, 0.8257], ["Sc", 0.1843, 0.0183, 0.6659], ["O", 0.605, 0.2409, 0.7038], ["Sr", 0.1719, 0.1083, 0.9425], ["O", 0.0614, 0.6308, 0.9127], ["Sc", 0.5026, 0.6785, 0.9406], ["Sr", 0.2642, 0.171, 0.6058], ["Sr", 0.5603, 0.8017, 0.638], ["Sc", 0.152, 0.7072, 0.6657], ["Sr", 0.3807, 0.7751, 0.8287], ["O", 0.8354, 0.6717, 0.5908], ["O", 0.5708, 0.0608, 0.9652], ["Sr", 0.8095, 0.027, 0.7726], ["O", 0.3808, 0.7584, 0.7284], ["O", 0.2633, 0.1571, 0.6979], ["Sr", 0.9981, 0.8615, 0.7762], ["O", 0.1621, 0.8209, 0.8408], ["Sr", 0.2704, 0.4344, 0.86], ["Sr", 0.3813, 0.9011, 0.9394], ["Sr", 0.9195, 0.4176, 0.8829], ["Sc", 0.1136, 0.9426, 0.7208], ["Sr", 0.8435, 0.698, 0.6703], ["O", 0.76, 0.7885, 0.8629], ["Sr", 0.4414, 0.9284, 0.7654], ["Sr", 0.2673, 0.5107, 0.6175], ["O", 0.0038, 0.025, 0.7429], ["O", 0.883, 0.4098, 0.7398], ["Sr", 0.3888, 0.2651, 0.8126], ["O", 0.1392, 0.5602, 0.8552], ["O", 0.8685, 0.1909, 0.8562], ["O", 0.3714, 0.1282, 0.6445], ["O", 0.4786, 0.6495, 0.8515], ["O", 0.5006, 0.515, 0.7952], ["Sc", 0.7645, 0.2287, 0.7202], ["Sr", 0.5, 0.3443, 0.6742], ["Sc", 0.9985, 0.1847, 0.8252], ["O", 0.9832, 0.9357, 0.6885], ["O", 0.0634, 0.4967, 0.5872], ["O", 0.9422, 0.0048, 0.5871], ["Sc", 0.8091, 0.5402, 0.7243]]}, "structure_after_r2scan": {"lattice_angstrom": [[9.567, 5.524, 0.0], [-9.567, 5.524, 0.0], [0.0, 0.0, 50.793]], "sites_fractional": [["Ga", 0.0133, 0.5026, 0.5536], ["Ga", 0.1603, 0.8428, 0.5534], ["Ga", 0.9948, 0.9974, 0.5542], ["Ga", 0.1736, 0.3346, 0.5546], ["Ga", 0.3372, 0.6731, 0.5565], ["Ga", 0.3389, 0.1672, 0.5442], ["Ga", 0.4994, 0.4965, 0.5549], ["Ga", 0.665, 0.8331, 0.5468], ["Ga", 0.4979, 0.0039, 0.5544], ["Ga", 0.686, 0.3301, 0.5552], ["Ga", 0.8347, 0.6651, 0.5545], ["Ga", 0.8283, 0.1708, 0.5451], ["N", 0.1739, 0.6789, 0.541], ["N", 0.3322, 0.9975, 0.5384], ["N", 0.1669, 0.1637, 0.5399], ["N", 0.3358, 0.5034, 0.5412], ["N", 0.5012, 0.8389, 0.5401], ["N", 0.5118, 0.3345, 0.5409], ["N", 0.6662, 0.6652, 0.5407], ["N", 0.8315, 0.0024, 0.5388], ["N", 0.66, 0.1623, 0.5376], ["N", 0.8419, 0.5024, 0.5407], ["N", 0.9919, 0.8331, 0.5393], ["N", 0.0044, 0.3298, 0.5394], ["Ga", 0.1684, 0.6691, 0.5027], ["Ga", 0.3327, 0.9968, 0.5005], ["Ga", 0.1642, 0.1663, 0.5012], ["Ga", 0.3338, 0.5015, 0.5028], ["Ga", 0.4978, 0.8338, 0.5016], ["Ga", 0.5046, 0.3363, 0.5015], ["Ga", 0.6671, 0.6648, 0.5016], ["Ga", 0.8342, 0.9998, 0.5001], ["Ga", 0.6634, 0.1661, 0.5001], ["Ga", 0.8351, 0.5008, 0.5024], ["Ga", 0.9989, 0.8327, 0.5017], ["Ga", 0.0029, 0.3354, 0.501], ["N", 0.0, 0.5, 0.4887], ["N", 0.1667, 0.8333, 0.4887], ["N", 0.0, 0.0, 0.4887], ["N", 0.1667, 0.3333, 0.4887], ["N", 0.3333, 0.6667, 0.4887], ["N", 0.3333, 0.1667, 0.4887], ["N", 0.5, 0.5, 0.4887], ["N", 0.6667, 0.8333, 0.4887], ["N", 0.5, 0.0, 0.4887], ["N", 0.6667, 0.3333, 0.4887], ["N", 0.8333, 0.6667, 0.4887], ["N", 0.8333, 0.1667, 0.4887], ["Ga", 0.0, 0.5, 0.4501], ["Ga", 0.1667, 0.8333, 0.4501], ["Ga", 0.0, 0.0, 0.4501], ["Ga", 0.1667, 0.3333, 0.4501], ["Ga", 0.3333, 0.6667, 0.4501], ["Ga", 0.3333, 0.1667, 0.4501], ["Ga", 0.5, 0.5, 0.4501], ["Ga", 0.6667, 0.8333, 0.4501], ["Ga", 0.5, 0.0, 0.4501], ["Ga", 0.6667, 0.3333, 0.4501], ["Ga", 0.8333, 0.6667, 0.4501], ["Ga", 0.8333, 0.1667, 0.4501], ["N", 0.1667, 0.6667, 0.4375], ["N", 0.3333, 1.0, 0.4375], ["N", 0.1667, 0.1667, 0.4375], ["N", 0.3333, 0.5, 0.4375], ["N", 0.5, 0.8333, 0.4375], ["N", 0.5, 0.3333, 0.4375], ["N", 0.6667, 0.6667, 0.4375], ["N", 0.8333, 1.0, 0.4375], ["N", 0.6667, 0.1667, 0.4375], ["N", 0.8333, 0.5, 0.4375], ["N", 0.0, 0.8333, 0.4375], ["N", 1.0, 0.3333, 0.4375], ["Ga", 0.1667, 0.6667, 0.399], ["Ga", 0.3333, 1.0, 0.399], ["Ga", 0.1667, 0.1667, 0.399], ["Ga", 0.3333, 0.5, 0.399], ["Ga", 0.5, 0.8333, 0.399], ["Ga", 0.5, 0.3333, 0.399], ["Ga", 0.6667, 0.6667, 0.399], ["Ga", 0.8333, 1.0, 0.399], ["Ga", 0.6667, 0.1667, 0.399], ["Ga", 0.8333, 0.5, 0.399], ["Ga", 0.0, 0.8333, 0.399], ["Ga", 1.0, 0.3333, 0.399], ["N", 0.0, 0.5, 0.3864], ["N", 0.1667, 0.8333, 0.3864], ["N", 0.0, 0.0, 0.3864], ["N", 0.1667, 0.3333, 0.3864], ["N", 0.3333, 0.6667, 0.3864], ["N", 0.3333, 0.1667, 0.3864], ["N", 0.5, 0.5, 0.3864], ["N", 0.6667, 0.8333, 0.3864], ["N", 0.5, 0.0, 0.3864], ["N", 0.6667, 0.3333, 0.3864], ["N", 0.8333, 0.6667, 0.3864], ["N", 0.8333, 0.1667, 0.3864], ["Ga", 0.0, 0.5, 0.3479], ["Ga", 0.1667, 0.8333, 0.3479], ["Ga", 0.0, 0.0, 0.3479], ["Ga", 0.1667, 0.3333, 0.3479], ["Ga", 0.3333, 0.6667, 0.3479], ["Ga", 0.3333, 0.1667, 0.3479], ["Ga", 0.5, 0.5, 0.3479], ["Ga", 0.6667, 0.8333, 0.3479], ["Ga", 0.5, 0.0, 0.3479], ["Ga", 0.6667, 0.3333, 0.3479], ["Ga", 0.8333, 0.6667, 0.3479], ["Ga", 0.8333, 0.1667, 0.3479], ["N", 0.1667, 0.6667, 0.3353], ["N", 0.3333, 1.0, 0.3353], ["N", 0.1667, 0.1667, 0.3353], ["N", 0.3333, 0.5, 0.3353], ["N", 0.5, 0.8333, 0.3353], ["N", 0.5, 0.3333, 0.3353], ["N", 0.6667, 0.6667, 0.3353], ["N", 0.8333, 1.0, 0.3353], ["N", 0.6667, 0.1667, 0.3353], ["N", 0.8333, 0.5, 0.3353], ["N", 0.0, 0.8333, 0.3353], ["N", 1.0, 0.3333, 0.3353], ["H", 0.3333, 1.0, 0.3152], ["H", 0.1667, 0.1667, 0.3152], ["H", 0.3333, 0.5, 0.3152], ["H", 0.5, 0.8333, 0.3152], ["H", 0.6667, 0.6667, 0.3152], ["H", 0.6667, 0.1667, 0.3152], ["H", 0.8333, 0.5, 0.3152], ["H", 0.0, 0.8333, 0.3152], ["H", 1.0, 0.3333, 0.3152], ["Ga", 0.0006, 0.4954, 0.9999], ["Ga", 0.1635, 0.8317, 0.9986], ["Ga", 0.9879, 0.9914, 0.9976], ["Ga", 0.1657, 0.3282, 0.9982], ["Ga", 0.3286, 0.6636, 0.9977], ["Ga", 0.3302, 0.1625, 0.0073], ["Ga", 0.4945, 0.502, 0.9969], ["Ga", 0.6593, 0.8275, 0.9967], ["Ga", 0.5081, 0.0034, 0.998], ["Ga", 0.6684, 0.3341, 0.006], ["Ga", 0.8312, 0.666, 0.9965], ["Ga", 0.8366, 0.1679, 0.0086], ["N", 0.1643, 0.6662, 0.0124], ["N", 0.3363, 0.9976, 0.012], ["N", 0.1609, 0.1576, 0.0129], ["N", 0.3291, 0.4964, 0.0122], ["N", 0.4975, 0.8329, 0.0117], ["N", 0.4992, 0.3336, 0.0119], ["N", 0.6652, 0.6644, 0.0111], ["N", 0.825, 0.9948, 0.0128], ["N", 0.6685, 0.1687, 0.0145], ["N", 0.8337, 0.5007, 0.0126], ["N", 0.9966, 0.8306, 0.0119], ["N", 0.0033, 0.3331, 0.0141], ["Ga", 0.1678, 0.6673, 0.0503], ["Ga", 0.3331, 0.9964, 0.0511], ["Ga", 0.163, 0.1654, 0.0513], ["Ga", 0.3329, 0.5005, 0.05], ["Ga", 0.4996, 0.8321, 0.0498], ["Ga", 0.5001, 0.3361, 0.052], ["Ga", 0.6671, 0.6668, 0.0495], ["Ga", 0.8317, 0.9957, 0.0514], ["Ga", 0.6649, 0.1653, 0.0529], ["Ga", 0.836, 0.5034, 0.0511], ["Ga", 0.9994, 0.8325, 0.0499], ["Ga", 0.0032, 0.3362, 0.0521], ["N", 0.0, 0.5, 0.0637], ["N", 0.1667, 0.8333, 0.0637], ["N", 0.0, 0.0, 0.0637], ["N", 0.1667, 0.3333, 0.0637], ["N", 0.3333, 0.6667, 0.0637], ["N", 0.3333, 0.1667, 0.0637], ["N", 0.5, 0.5, 0.0637], ["N", 0.6667, 0.8333, 0.0637], ["N", 0.5, 0.0, 0.0637], ["N", 0.6667, 0.3333, 0.0637], ["N", 0.8333, 0.6667, 0.0637], ["N", 0.8333, 0.1667, 0.0637], ["Ga", 0.0, 0.5, 0.1023], ["Ga", 0.1667, 0.8333, 0.1023], ["Ga", 0.0, 0.0, 0.1023], ["Ga", 0.1667, 0.3333, 0.1023], ["Ga", 0.3333, 0.6667, 0.1023], ["Ga", 0.3333, 0.1667, 0.1023], ["Ga", 0.5, 0.5, 0.1023], ["Ga", 0.6667, 0.8333, 0.1023], ["Ga", 0.5, 0.0, 0.1023], ["Ga", 0.6667, 0.3333, 0.1023], ["Ga", 0.8333, 0.6667, 0.1023], ["Ga", 0.8333, 0.1667, 0.1023], ["N", 0.1667, 0.6667, 0.1149], ["N", 0.3333, 1.0, 0.1149], ["N", 0.1667, 0.1667, 0.1149], ["N", 0.3333, 0.5, 0.1149], ["N", 0.5, 0.8333, 0.1149], ["N", 0.5, 0.3333, 0.1149], ["N", 0.6667, 0.6667, 0.1149], ["N", 0.8333, 1.0, 0.1149], ["N", 0.6667, 0.1667, 0.1149], ["N", 0.8333, 0.5, 0.1149], ["N", 0.0, 0.8333, 0.1149], ["N", 1.0, 0.3333, 0.1149], ["Ga", 0.1667, 0.6667, 0.1534], ["Ga", 0.3333, 1.0, 0.1534], ["Ga", 0.1667, 0.1667, 0.1534], ["Ga", 0.3333, 0.5, 0.1534], ["Ga", 0.5, 0.8333, 0.1534], ["Ga", 0.5, 0.3333, 0.1534], ["Ga", 0.6667, 0.6667, 0.1534], ["Ga", 0.8333, 1.0, 0.1534], ["Ga", 0.6667, 0.1667, 0.1534], ["Ga", 0.8333, 0.5, 0.1534], ["Ga", 0.0, 0.8333, 0.1534], ["Ga", 1.0, 0.3333, 0.1534], ["N", 0.0, 0.5, 0.166], ["N", 0.1667, 0.8333, 0.166], ["N", 0.0, 0.0, 0.166], ["N", 0.1667, 0.3333, 0.166], ["N", 0.3333, 0.6667, 0.166], ["N", 0.3333, 0.1667, 0.166], ["N", 0.5, 0.5, 0.166], ["N", 0.6667, 0.8333, 0.166], ["N", 0.5, 0.0, 0.166], ["N", 0.6667, 0.3333, 0.166], ["N", 0.8333, 0.6667, 0.166], ["N", 0.8333, 0.1667, 0.166], ["Ga", 0.0, 0.5, 0.2045], ["Ga", 0.1667, 0.8333, 0.2045], ["Ga", 0.0, 0.0, 0.2045], ["Ga", 0.1667, 0.3333, 0.2045], ["Ga", 0.3333, 0.6667, 0.2045], ["Ga", 0.3333, 0.1667, 0.2045], ["Ga", 0.5, 0.5, 0.2045], ["Ga", 0.6667, 0.8333, 0.2045], ["Ga", 0.5, 0.0, 0.2045], ["Ga", 0.6667, 0.3333, 0.2045], ["Ga", 0.8333, 0.6667, 0.2045], ["Ga", 0.8333, 0.1667, 0.2045], ["N", 0.1667, 0.6667, 0.2171], ["N", 0.3333, 1.0, 0.2171], ["N", 0.1667, 0.1667, 0.2171], ["N", 0.3333, 0.5, 0.2171], ["N", 0.5, 0.8333, 0.2171], ["N", 0.5, 0.3333, 0.2171], ["N", 0.6667, 0.6667, 0.2171], ["N", 0.8333, 1.0, 0.2171], ["N", 0.6667, 0.1667, 0.2171], ["N", 0.8333, 0.5, 0.2171], ["N", 0.0, 0.8333, 0.2171], ["N", 1.0, 0.3333, 0.2171], ["H", 0.3333, 1.0, 0.2372], ["H", 0.1667, 0.1667, 0.2372], ["H", 0.3333, 0.5, 0.2372], ["H", 0.5, 0.8333, 0.2372], ["H", 0.6667, 0.6667, 0.2372], ["H", 0.6667, 0.1667, 0.2372], ["H", 0.8333, 0.5, 0.2372], ["H", 0.0, 0.8333, 0.2372], ["H", 1.0, 0.3333, 0.2372], ["O", 0.3822, 0.2721, 0.8595], ["O", 0.842, 0.6448, 0.9613], ["O", 0.5001, 0.4701, 0.5897], ["O", 0.9488, 0.5202, 0.6846], ["Sr", 0.5127, 0.3764, 0.9236], ["O", 0.5542, 0.8628, 0.7988], ["Sr", 0.9705, 0.8687, 0.8489], ["Sc", 0.9622, 0.8544, 0.613], ["O", 0.1822, 0.6414, 0.792], ["O", 0.9306, 0.6875, 0.7308], ["O", 0.1666, 0.2985, 0.8137], ["O", 0.831, 0.1968, 0.6432], ["O", 0.3256, 0.0516, 0.9043], ["O", 0.0231, 0.9938, 0.903], ["Sr", 0.9186, 0.5162, 0.6143], ["O", 0.2652, 0.2978, 0.9094], ["Sr", 0.6213, 0.1929, 0.6247], ["Sr", 0.8626, 0.0105, 0.6646], ["O", 0.3384, 0.7463, 0.6537], ["O", 0.6058, 0.0334, 0.739], ["O", 0.5841, 0.6145, 0.9107], ["O", 0.6872, 0.4357, 0.6372], ["O", 0.6432, 0.5507, 0.7049], ["Sc", 0.5674, 0.7857, 0.8818], ["Sr", 0.6538, 0.0643, 0.8265], ["O", 0.8557, 0.1913, 0.7969], ["O", 0.495, 0.9081, 0.8637], ["Sr", 0.5084, 0.1472, 0.8702], ["Sc", 0.6379, 0.5605, 0.6188], ["Sr", 0.2308, 0.4538, 0.7796], ["Sr", 0.7897, 0.0805, 0.9445], ["O", 0.0778, 0.4781, 0.642], ["O", 0.7765, 0.7662, 0.6336], ["Sr", 0.4194, 0.1893, 0.7355], ["O", 0.1817, 0.3013, 0.5893], ["O", 0.4772, 0.4896, 0.9619], ["Sr", 0.4442, 0.8959, 0.6984], ["O", 0.9459, 0.2446, 0.9103], ["O", 0.3926, 0.7167, 0.5906], ["Sc", 0.9706, 0.3563, 0.6731], ["Sr", 0.2281, 0.7608, 0.8818], ["O", 0.1298, 0.2749, 0.9651], ["O", 0.5516, 0.1959, 0.8121], ["O", 0.1469, 0.428, 0.6948], ["O", 0.3263, 0.6613, 0.9623], ["O", 0.7289, 0.9472, 0.9059], ["O", 0.6941, 0.7212, 0.764], ["O", 0.9418, 0.9717, 0.9635], ["Sc", 0.9067, 0.0882, 0.8856], ["O", 0.1837, 0.828, 0.6902], ["O", 0.6438, 0.8216, 0.961], ["O", 0.871, 0.6002, 0.8161], ["O", 0.1487, 0.9033, 0.5868], ["Sr", 0.3964, 0.5607, 0.7003], ["O", 0.6254, 0.4041, 0.7562], ["Sc", 0.013, 0.6439, 0.9479], ["Sr", 0.7632, 0.3592, 0.7892], ["Sr", 0.9506, 0.23, 0.6037], ["Sr", 0.6076, 0.5211, 0.8661], ["O", 0.9945, 0.4748, 0.9648], ["O", 0.4856, 0.0424, 0.5883], ["Sr", 0.6462, 0.7191, 0.8146], ["Sr", 0.7596, 0.8044, 0.719], ["Sr", 0.0905, 0.5822, 0.7264], ["O", 0.3476, 0.3942, 0.741], ["O", 0.6273, 0.8438, 0.684], ["Sr", 0.3028, 0.8568, 0.6139], ["Sr", 0.821, 0.7989, 0.9251], ["Sr", 0.1106, 0.2095, 0.7178], ["O", 0.7683, 0.3025, 0.5846], ["O", 0.8995, 0.9486, 0.8092], ["O", 0.1662, 0.8386, 0.9625], ["O", 0.6671, 0.366, 0.89], ["O", 0.8861, 0.1785, 0.699], ["O", 0.4044, 0.7243, 0.9109], ["O", 0.2446, 0.9498, 0.7469], ["O", 0.0559, 0.7498, 0.638], ["O", 0.0759, 0.0289, 0.637], ["Sc", 0.5378, 0.52, 0.7599], ["O", 0.071, 0.1226, 0.8578], ["Sc", 0.2218, 0.1433, 0.8848], ["Sr", 0.1519, 0.4304, 0.932], ["O", 0.4824, 0.5303, 0.6447], ["Sc", 0.0605, 0.6313, 0.8232], ["Sc", 0.1815, 0.9917, 0.6672], ["O", 0.6326, 0.2771, 0.7049], ["Sr", 0.1574, 0.0924, 0.9417], ["O", 0.0432, 0.6167, 0.912], ["Sc", 0.4899, 0.6627, 0.9403], ["Sr", 0.2631, 0.1514, 0.6071], ["Sr", 0.5583, 0.7758, 0.6412], ["Sc", 0.1379, 0.6651, 0.6636], ["Sr", 0.3655, 0.7472, 0.8288], ["O", 0.8325, 0.6593, 0.5904], ["O", 0.5587, 0.0616, 0.9646], ["Sr", 0.7705, 0.9887, 0.7701], ["O", 0.3469, 0.7024, 0.7281], ["O", 0.2672, 0.1394, 0.6958], ["Sr", 0.942, 0.798, 0.7771], ["O", 0.1612, 0.8168, 0.8397], ["Sr", 0.2349, 0.406, 0.8578], ["Sr", 0.3795, 0.8993, 0.9364], ["Sr", 0.8969, 0.3967, 0.8824], ["Sc", 0.0855, 0.8902, 0.7215], ["Sr", 0.8465, 0.664, 0.6716], ["O", 0.7378, 0.7769, 0.8632], ["Sr", 0.3868, 0.8554, 0.765], ["Sr", 0.2788, 0.5094, 0.617], ["O", 0.9792, 0.9769, 0.7421], ["O", 0.861, 0.379, 0.7412], ["Sr", 0.368, 0.2508, 0.8126], ["O", 0.1119, 0.5459, 0.8535], ["O", 0.8597, 0.1775, 0.8549], ["O", 0.369, 0.0904, 0.6437], ["O", 0.4536, 0.6238, 0.8536], ["O", 0.4625, 0.4919, 0.7954], ["Sc", 0.7478, 0.2021, 0.7209], ["Sr", 0.4995, 0.3337, 0.6726], ["Sc", 0.974, 0.1534, 0.8229], ["O", 0.9813, 0.9079, 0.688], ["O", 0.078, 0.4973, 0.5858], ["O", 0.9407, 0.9932, 0.588], ["Sc", 0.7543, 0.4763, 0.725]]}, "definitions": "The barrier for holes is the channel's valence edge less the insulator's, and that for electrons is the insulator's conduction edge less the channel's. By our own rule, the glass's valence edge passes over one filled level for every 20 anions, which in oxides usually puts it 0.2 to 0.7 eV under the highest, and with nitrogen can put it further. Its conduction edge passes over up to as many empty levels that are spread over fewer than ten atoms.", "run_times": ["r²SCAN and HSE06 on the channel's crystal (4 atoms): 11 s on 16 vCPUs (Intel Xeon).", "melt, quench and vibrations of the glass with PET-MAD, 6 runs (101 atoms): 1,729 to 1,789 s each on 4 vCPUs (AMD EPYC).", "r²SCAN relaxation of the glass in the DFT code, 6 runs (101 atoms): 144 to 519 s each on 16 vCPUs (AMD EPYC, Intel Xeon).", "levels of the glass in the DFT code, once with HSE06 and twice with dielectric-dependent PBE0, 6 runs (101 atoms): 299 to 810 s each on 16 vCPUs (AMD EPYC, Intel Xeon).", "melt and quench of the insulator on the channel with PET-MAD, 10 runs (291 atoms): 1,248 to 2,898 s each on 16 vCPUs (AMD EPYC, Intel Xeon).", "r²SCAN relaxation of the stack in the DFT code, 10 runs (381 atoms): 662 to 1,728 s each on 16 vCPUs (Intel Xeon)."]}